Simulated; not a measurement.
{"formula": "Na2HfSeS2", "space_group": "C2/m", "property": "Bader charges", "method": {"name": "r²SCAN, with Bader's analysis of the density", "program": "our DFT code", "known_error": "In our tests on over 100 crystals, our DFT code's and VASP's mean charges of an element differed by 0.01 e in the median, and by about 0.3 e at most, in perchlorates, where our DFT code's match a calculation with all the electrons."}, "notes": ["A Bader charge is not an oxidation state: in a salt it's usually smaller, and in an alloy it also counts how the atoms share the space.", "Our own script averages the atoms' charges, and gives any maximum of the density on a bond between two like atoms of a non-metal or metalloid to those atoms.", "The values leave out spin–orbit coupling.", "The remaining notes are on the crystal's structure and ground state.", "The gap in r²SCAN is typically 20 to 30% too narrow, by our tests."], "values": {"mean_charges_e": {"Na": 0.86, "Hf": 2.25, "Se": -1.31, "S": -1.33}, "mean_basin_volumes_Å3": {"Na": 9.2, "Hf": 12.7, "Se": 35.9, "S": 32.1}}, "structure": {"cell": {"a": 6.683, "b": 11.746, "c": 7.074, "beta": 109.07}, "sites": [["Na", "2a", 0, 0, 0], ["Na", "2d", 0, 0.5, 0.5], ["Na", "4g", 0, 0.3364, 0], ["Hf", "4h", 0, 0.1745, 0.5], ["Se", "4i", 0.2189, 0, 0.7269], ["S", "8j", 0.243, 0.1821, 0.2833]], "relaxed_in": "r²SCAN", "starting_structure": "a calculated one from the Open Quantum Materials Database"}, "ground_state": {"method": "r²SCAN", "program": "our DFT code", "energy_above_hull_meV_per_atom": 5, "magnetic_order": "none"}, "run_times": {"this_property": ["Our DFT code, r²SCAN single point with Bader charges (12 atoms, 160 k-points): 44 s on 4 vCPUs (Intel Xeon)."]}}